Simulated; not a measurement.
{"property": "core-level binding energies and their shifts (XPS)", "surface": "hydroxylated wurtzite ZnO(0001), with 5.6 bridging OH per nm²", "species": "What this step leaves on the surface.", "step": "First ligand exchange, on hydroxylated wurtzite ZnO(0001), with 5.6 bridging OH per nm²: AlMe₂(OiPr) monomer binds at O–H and loses Me as CH₄", "equation": "O–H* + AlMe₂(OiPr) → O–AlMe(OiPr)* + CH₄", "notation": "A star marks what is bound to the surface. Me is methyl and OiPr is isopropoxo. AlMe₂(OiPr) arrives as a monomer. Such compounds can form dimers or chains, and the energies leave out what it takes to part those.", "molecules": ["AlMe₂(OiPr), isopropoxodimethylaluminium (DMAI)", "CH₄, methane"], "structure_from": "r²SCAN+rVV10 in our DFT code relaxed it, after a search with a learned potential. In that functional the step's energy is -3.97 eV, where a negative one is downhill. That doesn't show that the step occurs, and the product may have lower forms.", "series": ["Core levels after a step on several surfaces: AlMe₂(OiPr) monomer binds at X–H and loses Me as CH₄, changing the surface", "Core levels after a step on hydroxylated wurtzite ZnO(0001), with 5.6 bridging OH per nm²: a precursor of Al binds at O–H and loses Me as CH₄, changing the rest of the precursor"], "slab": "The slab was cut from the bulk crystal, with 4 bilayers, of which the lowest 2 are held. It has one OH for every two top Zn, at places that were sought with the learned potential PET-MAD and ranked in r²SCAN+rVV10. Its back has H on half of the O, which fills its bands. Here its cell has 55 O, 48 Zn, 21 H, Al and 4 C in all, on 1.08 nm², which makes 0.92 of the added species per nm². The slab is undoped, so the field of the crystal's spontaneous polarisation isn't screened by carriers.", "definition": "A binding energy is the energy that takes one electron out of that atom's core shell, with the other electrons relaxed and the nuclei held, as in the main line of an X-ray photoelectron spectrum (XPS). It counts from the clean face's vacuum level, with the substrate's own lines held where they are on the clean face, as spectra are aligned in practice. A measured spectrum counts from the sample's Fermi level, and so lies several eV lower, so it's the distances between the lines here, the substrate's included, that compare with one. A shift is this line less the other, so that a positive one is a higher binding energy. Its initial-state part is the change in the depth of the shell's Kohn–Sham level without a hole, and its final-state part is the rest, which is negative where the hole is better screened. Satellites, multiplets and vibrations are left out.", "method": "Plane-wave PAW DFT in VASP 6.6.1, in r²SCAN, HSE06 and PBEsol, all on that one structure, with a cutoff of 450 eV, real-space projectors, Gaussian smearing of 0.05 eV, the Γ point, and the Coulomb kernel cut off across the vacuum. The PAW files are O, Zn, H, Al_GW and C. Each energy is the difference of two self-consistent total energies, with and without the hole (ΔSCF). The hole is spherical and has no spin, and the rest of the core is frozen. The runs have no spin. The electron leaves the slab. Our own classical correction turns the thin slab, with a hole in every cell, into a thick solid with one hole. It treats the hole as a charge in a layered dielectric (after Komsa and Pasquarello, Phys. Rev. Lett. 110, 095505, 2013), whose permittivity is the slab's own answer to a field in r²SCAN. With a hole the bands' fillings are held, with few or no empty bands, so VASP's warnings of too few bands and of their order are expected. The energy is minimised until a step gains under 3 meV, or for at most 16 steps (twice, if those still gain over 30), in PBEsol from the ground state's orbitals, and then in each other functional from the last one's. That aims at the state which grows out of the ground state, though where the hole pulls an empty level down, electrons can drift into it. Charges are Bader's, from critic2, and count the hole's own. They're only a rough guide to a shift, since a hole makes its atom's basin swell, and the border between two atoms of one element moves easily. So a species' gain of Bader electrons overstates what the hole draws from the slab, most of all where its atom is bonded to the surface. A bond here is a distance within about 0.4 Å of the sum of two covalent radii. For H that is 0.3 Å, so a line's fragment may be named without an H that bridges to the surface.", "scale": "The calculation gives only differences, so each functional is made to match one measured line of each element, which no shift depends on: Al 2p3/2 at 72.7 eV from the Fermi level in aluminium (as given by Preobrajenski et al., 2021), with HSE06 made to match r²SCAN on AlCl3 gas instead; O 1s at 539.9 eV in H2O gas (as given by Ozaki et al., 2016); C 1s at 290.84 eV in CH4 gas (as given by Wang and Chong, 2025); Zn 2p3/2 at 1021.8 eV from the Fermi level in zinc (as given by the X-Ray Data Booklet), with HSE06 made to match r²SCAN on ZnMe2 gas instead. ", "known_errors": "Our lab check was on OH, water and small molecules on oxides, half of them on TiO₂. r²SCAN missed 14 measured shifts between two lines of one element in one sample by 0.30 eV on average, or 11% of their mean size (HSE06 by 0.31 eV and PBEsol by 0.29 eV), and by 1.1 at most, and had the right sign in 14 of the 14 of 0.2 eV or more. It missed 4 distances between lines of unlike elements by 0.34 eV on average, or 0.16% (HSE06 by 0.26 eV and PBEsol by 0.53 eV), and by 0.5 at most. That met our own marks. It had no case like this one, with such a species on this sort of substrate, so these values' errors may be larger. The scale of Al and Zn is set in a metallic crystal, and carries over to other materials less well. On such scales r²SCAN's binding energies of gases were off from measurements by -0.1 to +0.1 eV for Sn, -1.2 to -0.3 eV for Ti, -1.1 to -0.3 eV for Cr, +0.3 to +0.4 eV for Fe and +0.2 to +0.9 eV for Co (at most 0.3%), and no other element was tested. A distance between such a line and another element's has that error too, and shifts between like compounds should be surer. On the molecules by which we chose the PAW files, r²SCAN's shifts differed on average from those of all-electron PySCF, whose whole core relaxes, by 0.15 eV for Al (6%; 6 molecules; 0.09 eV in the final-state part alone), 0.03 eV for O (2%; 8 molecules; 0.05 eV in the final-state part alone), 0.05 eV for C (1%; 10 molecules; 0.03 eV in the final-state part alone) and 0.14 eV for Zn (6%; 3 molecules; 0.29 eV in the final-state part alone). In tests on a few insulators and semiconductors, a line moved by 0.03 eV on average and 0.16 at most with the holes twice as far apart, at the same coverage (21 holes, in PBEsol); by 0.03 eV on average and 0.10 at most with a thicker slab (9 holes, in PBEsol); by 0.01 eV on average and 0.08 at most with a finer k-mesh (15 holes, in PBEsol); by 0.03 eV on average and 0.13 at most with a cutoff of 600 eV and exact projectors (9 holes, in r²SCAN). Between our thin slabs of one compound, the distance of the substrate's own lines from each other varies by up to about 0.4 eV (0.7 in SrTiO₃). No shift of a surface species from a free molecule was checked against measurements, and such a one also has the error of the face's vacuum level. The lines are for this coverage, and include the field of the species in the other cells. In three PBEsol tests outside metals, a quarter of the coverage moved a line by 0.14 to 0.37 eV, or 14 to 27% of the species' change to the vacuum level. A line also depends on its structure: bonds 0.02 Å shorter moved one molecule's Hf 4f by 0.22 eV.", "not_calculated": "The lines of 2 further sorts of atom in or beside the species.", "substrate": {"about": "Its own lines are of a hole on one atom near the clean slab's middle, which is only 5 Å under its outermost atoms, moved by their initial-state shifts to the mean of that element's atoms there.", "doubt": "This polar slab has a field of its own, which tilted the inner levels by about 0.14 eV a bilayer in a PBEsol test of one ending. That lowers the top's lines against the substrate's own by roughly 0.2 eV, which isn't taken out, and can be most of a shift.", "binding_energy_eV": {"Zn 2p3/2": {"r²SCAN": 1024.07, "HSE06": 1024.06, "PBEsol": 1024.09}, "O 1s": {"r²SCAN": 533.28, "HSE06": 533.11, "PBEsol": 533.52}}, "standard_deviation_of_those_atoms'_levels_in_r²SCAN_eV": {"Zn": 0.13, "O": 0.07}, "electronic_permittivity_in_the_slab's_middle_in_r²SCAN": 4.6, "change_of_the_vacuum_level_from_the_clean_face's_in_r²SCAN_eV": 1.23}, "lines": [{"line": "Al 2p3/2", "atom": "Al1", "which_is": "Al in C4H10AlO, bonded to O and C, and to 2 O of the surface", "atoms_like_it_with_itself": 1, "bond_lengths_ang": {"O": [1.87], "C": [1.96], "surface O": [1.74, 1.78]}, "height_over_the_clean_face's_outermost_heavy_atom_ang": 1.2, "binding_energy_eV": {"r²SCAN": 76.14, "HSE06": 76.02, "PBEsol": 76.07}, "shifts": [{"from": "free AlMe2(OiPr)'s Al bonded to O and 2 C", "eV": {"r²SCAN": -3.3, "HSE06": -3.41, "PBEsol": -3.3}, "initial-state_part_in_r²SCAN_eV": -2.07, "final-state_part_in_r²SCAN_eV": -1.23}], "in_r²SCAN": {"bader_charge_without_and_with_the_hole_e": [2.42, 2.75], "species'_gain_of_bader_electrons_with_the_hole": 0.33, "correction_for_the_hole's_images_already_included_eV": 3.27}}, {"line": "O 1s", "atom": "O2", "which_is": "O in C4H10AlO, bonded to C and Al, and to Zn of the surface", "atoms_like_it_with_itself": 1, "bond_lengths_ang": {"C": [1.44], "Al": [1.87], "surface Zn": [2.06]}, "height_over_the_clean_face's_outermost_heavy_atom_ang": 0.7, "binding_energy_eV": {"r²SCAN": 534.77, "HSE06": 534.69, "PBEsol": 534.87}, "shifts": [{"from": "the substrate's own line", "eV": {"r²SCAN": 1.49, "HSE06": 1.58, "PBEsol": 1.34}, "initial-state_part_in_r²SCAN_eV": 0.52, "final-state_part_in_r²SCAN_eV": 0.97}, {"from": "free AlMe2(OiPr)'s O bonded to C and Al", "eV": {"r²SCAN": -2.03, "HSE06": -2.05, "PBEsol": -2.05}, "initial-state_part_in_r²SCAN_eV": -0.55, "final-state_part_in_r²SCAN_eV": -1.48}], "in_r²SCAN": {"bader_charge_without_and_with_the_hole_e": [-1.34, -0.79], "species'_gain_of_bader_electrons_with_the_hole": 0.2, "correction_for_the_hole's_images_already_included_eV": 3.21}}, {"line": "C 1s", "atom": "C3", "which_is": "C in C4H10AlO, bonded to H, O and 2 C", "atoms_like_it_with_itself": 1, "bond_lengths_ang": {"H": [1.1], "O": [1.44], "C": [1.52, 1.52]}, "height_over_the_clean_face's_outermost_heavy_atom_ang": 1.7, "binding_energy_eV": {"r²SCAN": 289.83, "HSE06": 289.86, "PBEsol": 289.83}, "shifts": [{"from": "free AlMe2(OiPr)'s C bonded to H, O and 2 C", "eV": {"r²SCAN": -2.07, "HSE06": -2.08, "PBEsol": -2.11}, "initial-state_part_in_r²SCAN_eV": -0.85, "final-state_part_in_r²SCAN_eV": -1.22}], "in_r²SCAN": {"bader_charge_without_and_with_the_hole_e": [0.56, -0.56], "species'_gain_of_bader_electrons_with_the_hole": 0.15, "correction_for_the_hole's_images_already_included_eV": 3.33}}, {"line": "C 1s", "atom": "C4", "which_is": "C in C4H10AlO, bonded to 3 H and Al", "atoms_like_it_with_itself": 1, "bond_lengths_ang": {"H": [1.09, 1.09, 1.1], "Al": [1.96]}, "height_over_the_clean_face's_outermost_heavy_atom_ang": 3.1, "binding_energy_eV": {"r²SCAN": 286.68, "HSE06": 286.68, "PBEsol": 286.82}, "shifts": [{"from": "free AlMe2(OiPr)'s C bonded to 3 H and Al", "eV": {"r²SCAN": -2.9, "HSE06": -2.93, "PBEsol": -2.85}, "initial-state_part_in_r²SCAN_eV": -1.91, "final-state_part_in_r²SCAN_eV": -0.99}], "in_r²SCAN": {"bader_charge_without_and_with_the_hole_e": [-0.67, -1.34], "species'_gain_of_bader_electrons_with_the_hole": 0.14, "correction_for_the_hole's_images_already_included_eV": 3.61}}, {"line": "C 1s", "atom": "C5", "which_is": "C in C4H10AlO, bonded to 3 H and C", "atoms_like_it_with_itself": 2, "bond_lengths_ang": {"H": [1.09, 1.09, 1.1], "C": [1.52]}, "height_over_the_clean_face's_outermost_heavy_atom_ang": 1.8, "binding_energy_eV": {"r²SCAN": 288.33, "HSE06": 288.35, "PBEsol": 288.29}, "shifts": [{"from": "free AlMe2(OiPr)'s C bonded to 3 H and C", "eV": {"r²SCAN": -1.97, "HSE06": -1.95, "PBEsol": -2.03}, "initial-state_part_in_r²SCAN_eV": -0.69, "final-state_part_in_r²SCAN_eV": -1.28}], "in_r²SCAN": {"bader_charge_without_and_with_the_hole_e": [-0.01, -1.1], "species'_gain_of_bader_electrons_with_the_hole": 0.12, "range_of_the_like_atoms'_initial-state_shifts_from_this_one_eV": [0.0, 0.15], "correction_for_the_hole's_images_already_included_eV": 3.34}}, {"line": "O 1s", "atom": "O6", "which_is": "surface O bonded to H and Zn, and to Al of the species", "atoms_like_it_with_itself": 1, "bond_lengths_ang": {"H": [0.98], "Zn": [2.0], "species Al": [1.78]}, "hydrogen_bonds": ["donated to O, 1.78 Å from the H"], "height_over_the_clean_face's_outermost_heavy_atom_ang": 0.5, "binding_energy_eV": {"r²SCAN": 534.43, "HSE06": 534.33, "PBEsol": 534.46}, "shifts": [{"from": "the substrate's own line", "eV": {"r²SCAN": 1.15, "HSE06": 1.21, "PBEsol": 0.94}, "initial-state_part_in_r²SCAN_eV": -0.2, "final-state_part_in_r²SCAN_eV": 1.35}], "in_r²SCAN": {"bader_charge_without_and_with_the_hole_e": [-1.47, -0.89], "correction_for_the_hole's_images_already_included_eV": 3.12}}, {"line": "Zn 2p3/2", "atom": "Zn7", "which_is": "surface Zn bonded to 3 O, and to O of the species", "atoms_like_it_with_itself": 1, "bond_lengths_ang": {"O": [1.94, 2.01, 2.01], "species O": [2.06]}, "height_over_the_clean_face's_outermost_heavy_atom_ang": -1.2, "binding_energy_eV": {"r²SCAN": 1024.52, "HSE06": 1024.57, "PBEsol": 1024.46}, "shifts": [{"from": "the substrate's own line", "eV": {"r²SCAN": 0.45, "HSE06": 0.51, "PBEsol": 0.37}, "initial-state_part_in_r²SCAN_eV": 0.27, "final-state_part_in_r²SCAN_eV": 0.18}], "in_r²SCAN": {"bader_charge_without_and_with_the_hole_e": [1.29, 1.86], "correction_for_the_hole's_images_already_included_eV": 2.95}}, {"line": "O 1s", "atom": "O8", "which_is": "surface O bonded to 2 Zn, and to Al of the species", "atoms_like_it_with_itself": 1, "bond_lengths_ang": {"Zn": [1.95, 2.14], "species Al": [1.74]}, "height_over_the_clean_face's_outermost_heavy_atom_ang": 0.2, "binding_energy_eV": {"r²SCAN": 532.4, "HSE06": 532.26, "PBEsol": 532.62}, "shifts": [{"from": "the substrate's own line", "eV": {"r²SCAN": -0.87, "HSE06": -0.86, "PBEsol": -0.9}, "initial-state_part_in_r²SCAN_eV": -1.26, "final-state_part_in_r²SCAN_eV": 0.39}], "in_r²SCAN": {"bader_charge_without_and_with_the_hole_e": [-1.45, -0.86], "correction_for_the_hole's_images_already_included_eV": 3.06}}, {"line": "O 1s", "atom": "O9", "which_is": "surface O bonded to H and 2 Zn", "atoms_like_it_with_itself": 2, "bond_lengths_ang": {"H": [0.96], "Zn": [2.04, 2.05]}, "height_over_the_clean_face's_outermost_heavy_atom_ang": 0.2, "binding_energy_eV": {"r²SCAN": 534.24, "HSE06": 534.14, "PBEsol": 534.32}, "shifts": [{"from": "the substrate's own line", "eV": {"r²SCAN": 0.96, "HSE06": 1.03, "PBEsol": 0.8}, "initial-state_part_in_r²SCAN_eV": -0.05, "final-state_part_in_r²SCAN_eV": 1.01}], "in_r²SCAN": {"bader_charge_without_and_with_the_hole_e": [-1.27, -0.83], "range_of_the_like_atoms'_initial-state_shifts_from_this_one_eV": [0.0, 0.12], "correction_for_the_hole's_images_already_included_eV": 3.03}}], "agreement_of_the_functionals": {"shifts_whose_sign_they_agree_on": 10, "shifts_whose_sign_they_disagree_on": 0, "their_mean_span": "0.12 eV, or 7% of the shifts' mean size"}, "clean_face's_top_atoms'_binding_energies_in_r²SCAN_eV": ["O bonded to H and 3 Zn, 0.0 Å deep: 534.63", "Zn bonded to 5 O, 1.1 Å deep: 1024.53", "Zn bonded to 4 O, 1.4 Å deep: 1024.38", "O bonded to 4 Zn, 1.7 Å deep: 533.29", "O bonded to 4 Zn, 2.1 Å deep: 533.06"], "structure": {"about": "In Å, with z along the outward normal. The atoms with lines are numbered, and the rest of the species and the slab's nearest atoms follow.", "cell_ang": [[11.174, 0.0, 0.0], [-5.587, 9.677, 0.0], [0.0, 0.0, 25.0]], "atoms": ["Al1 0.00 0.00 0.00", "O2 1.75 -0.48 -0.46", "C3 2.69 -0.80 0.57", "C4 -0.23 -0.18 1.94", "C5 2.88 -2.31 0.66", "O6 -0.13 1.66 -0.64", "Zn7 2.52 -0.36 -2.37", "O8 -1.16 -0.81 -1.02", "O9 -4.30 -2.66 -1.00", "H 0.36 0.53 2.53", "H 0.00 -1.18 2.32", "H -1.28 0.01 2.20", "C 4.00 -0.08 0.33", "H 4.70 -0.25 1.15", "H 3.84 0.99 0.23", "H 4.48 -0.45 -0.58", "H 2.27 -0.45 1.52", "H 1.91 -2.80 0.79", "H 3.35 -2.68 -0.25", "H 3.52 -2.58 1.50", "H -3.90 -2.06 -0.37", "H 0.44 2.44 -0.48", "O 0.75 -0.31 -3.18", "Zn -0.37 -1.82 -2.48", "Zn -0.25 1.28 -2.60", "O 3.55 -2.02 -2.84", "O 3.55 1.31 -2.82", "Zn -3.16 -3.48 -2.48", "Zn -5.64 -2.07 -2.44", "Zn -2.86 -0.27 -2.20", "H 1.50 4.66 -0.49", "H 1.47 -4.99 -0.25", "Zn 2.51 -3.68 -2.46", "O -4.96 -3.70 -3.28", "O -2.21 -1.94 -3.18", "O 1.27 3.91 -1.05", "Zn -5.64 1.25 -2.49", "O 0.78 2.77 -3.32", "O 1.52 -5.07 -1.21", "O -4.84 -0.41 -3.08", "O -2.11 1.35 -3.11", "Zn 3.55 -1.96 -4.90", "Zn 3.54 1.27 -4.89", "H -4.05 1.38 -0.20"]}, "run_times": ["the ground state of a slab in VASP, in PBEsol and then r²SCAN and then HSE06, with its answer to a field (129 atoms): 2,371 s on 16 vCPUs (AMD EPYC).", "a core hole of a slab in VASP, in PBEsol and then r²SCAN and then HSE06, 9 runs (129 atoms): 1,153 to 2,333 s each on 16 vCPUs (AMD EPYC, Intel Xeon)."]}